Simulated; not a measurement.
{"formula": "Sr2YbAmO6", "space_group": "P2_1/c", "property": "magnetic ground state among collinear orders", "method": {"name": "r²SCAN", "program": "dft", "known_error": "On compounds of Ce, Yb and the actinides in our tests, it told rightly whether a magnet has a net moment or is an antiferromagnet in 29 of 41, and gave moments to 30 of 43 that have no magnetic order. Its competing phases and elements may have used any of our builds. Put on one zero, their energies agreed within 0.13 meV per atom in nine of ten, but about one magnetic run in fifty ended in another state."}, "notes": ["The moments are spins alone, and a site's is that within a sphere whose radius is about 0.4 of its atom's shortest bond.", "A label such as O1 counts that element's sites, in the structure's order.", "Nearly all the compounds of Am from which the hull is built are copies of like elements' compounds, so a missing competing phase is likelier than usual.", "r²SCAN binds trivalent Yb too weakly, by about 0.6 eV for each Yb atom beyond its usual error, and divalent YbCl₂ by 0.4, in our tests against measurement. It also puts Yb's filled 4f levels too high, which narrows the gap of a compound of divalent Yb or closes it.", "A partly filled 5f shell has several states in r²SCAN, and a calculation can end in one that is up to 0.1 eV per atom above the lowest, with another gap and another ranking of the magnetic orders. In our tests against measurement, r²SCAN bound trivalent americium too weakly, by about 0.8 eV for each Am atom, and tetravalent by 0.4. So it can make americium divalent where it really isn't.", "The moments on americium are the spins alone, without the orbital moment. In trivalent americium, the usual kind, the orbital moment cancels the spin, so americium may really have no moment.", "r²SCAN puts the filled 5f levels of americium too high and the empty ones too low, so the real gap may be much wider than r²SCAN's, as it was by 1.5 to 2 eV in our tests of three dioxides."], "caution": "Some of these results are doubtful; see the notes after them.", "values": {"magnetic_order": "antiferromagnetic", "net_moment_μB_per_formula_unit": 0.0, "site_moments_μB": {"Yb": [0.92, -0.92], "Am": [3.98, -3.98], "O1": [0.1, -0.1], "O2": [0.07, -0.07], "O3": [0.08, -0.08]}}, "structure": {"cell": {"a": 5.901, "b": 5.994, "c": 10.253, "beta": 125.21}, "sites": [["Sr", "4e", 0.239, 0.0417, 0.7495], ["Yb", "2a", 0, 0, 0], ["Am", "2d", 0.5, 0, 0.5], ["O", "4e", 0.1652, 0.2034, 0.4524], ["O", "4e", 0.2461, 0.7124, 0.4484], ["O", "4e", 0.3476, 0.0332, 0.2551]], "relaxed_in": "r²SCAN", "starting_structure": "a guess, made by putting other elements into another crystal's structure, with its cell estimated from like compounds, by learned potentials and a fit to DFT's volumes"}, "ground_state": {"method": "r²SCAN", "program": "dft", "energy_above_hull_meV_per_atom": 0}, "notes_on_the_results": {"notes": ["By their coarse meshes of k-points, the list's energies can be several meV off.", "Am spins are opposed in all of the Am–Am pairs at 5.90 Å and in half at 5.94 Å. Yb spins are opposed in all of the Yb–Yb pairs at 5.90 Å and in half at 5.94 Å.", "This is the lowest state found from 18 collinear starts. The list's distances and energies, per Yb or Am atom, are from rougher runs with fewer k-points, on the structure relaxed from parallel spins. With the two compared states relaxed and with the full k-points, this state lies 10.5 meV per Yb or Am atom below the state that parallel spins led to. Some spins of a parallel start turned over by themselves, so there is no relaxed parallel state to compare with. The list leaves out further states, from −6.3 up.", "A further run with spin–orbit coupling didn't finish."]}}